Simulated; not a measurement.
{"formula": "K2Zn5As4", "space_group": "Cmcm", "property": "relaxed structure and formation energy", "method": {"name": "r²SCAN", "program": "dft", "known_error": "On compounds other than oxides and halides in our tests, it missed measured formation enthalpies by 0.06 eV per atom and volumes by 1.6% on average. Its competing phases and elements may have used one too. Put on one zero, their energies agreed within 0.13 meV per atom in nine of ten, but about one magnetic run in fifty ended in another state."}, "notes": ["A learned potential took the relaxation's first steps, and DFT finished it. No distortion of lower symmetry was looked for, except any that an order of spins or orbitals brings, so the crystal may be unstable against one.", "The hull is built from a list of measured and predicted phases of these elements, in the same method. Most of those were relaxed by a learned potential and then loosely by DFT, which in a few left the potential's cell as it was.", "A label such as Zn1 counts that element's sites, in the structure's order.", "The formation energy is relative to bcc K, hcp Zn and black As (not its usual form).", "Our list of phases has no other structure of this formula, so none was compared."], "caution": "Some of these results are doubtful; see the notes after them.", "structure": {"cell": {"a": 11.55, "b": 7.048, "c": 11.606}, "sites": [["K", "8e", 0.2146, 0, 0], ["Zn", "4c", 0, 0.0088, 0.25], ["Zn", "8f", 0, 0.3455, 0.6081], ["Zn", "8g", 0.1436, 0.3889, 0.25], ["As", "8f", 0, 0.2774, 0.0988], ["As", "8g", 0.158, 0.7592, 0.25]], "relaxed_in": "r²SCAN", "before_relaxation": {"source": "a measured one from the Crystallography Open Database", "space_group": "Cmcm", "cell": {"a": 11.576, "b": 7.048, "c": 11.635}, "sites": [["K", "8e", 0.2146, 0, 0], ["Zn", "4c", 0, 0.0078, 0.25], ["Zn", "8f", 0, 0.3476, 0.6085], ["Zn", "8g", 0.1431, 0.3861, 0.25], ["As", "8f", 0, 0.2748, 0.0977], ["As", "8g", 0.1585, 0.7578, 0.25]]}}, "values": {"formation_energy_eV_per_atom": -0.448, "energy_above_hull_meV_per_atom": 2, "cohesive_energy_eV_per_atom": 2.32, "band_gap_eV": 0.64, "gap_is_direct": false, "least_direct_gap_eV": 1.05, "density_g_per_cm3": 4.96, "volume_Å3_per_atom": 21.47, "magnetic_order": "none", "dimensions_of_bonding": 3, "is_polar": false, "nearest_neighbours_Å": {"Zn–As": 2.45, "K–As": 3.36}, "neighbours": {"K": "8 As at 3.36 to 3.83 Å, 6 Zn (2 at 3.42 and 4 at 3.69 Å) and 2 K at 3.62 Å [KAs₈ square antiprism; 2 more Zn at 3.82 Å]", "Zn1": "4 As (2 at 2.53 and 2 at 2.58 Å) and 4 Zn (2 at 2.99 and 2 at 3.15 Å)", "Zn2": "4 As (1 at 2.45, 2 at 2.57 and 1 at 2.66 Å) and 3 Zn at 2.99 Å [ZnAs₄ tetrahedron, angles 91 to 125°]", "Zn3": "4 As (1 at 2.47, 2 at 2.54 and 1 at 2.62 Å) and 3 Zn (2 at 2.99 and 1 at 3.15 Å) [ZnAs₄ tetrahedron, angles 87 to 119°]", "As1": "5 Zn at 2.45 to 2.66 Å and 2 K at 3.36 Å", "As2": "5 Zn at 2.47 to 2.62 Å and 4 K (2 at 3.42 and 2 at 3.73 Å)"}, "lowest_mixture_of_other_formulas": [{"formula": "KZn4As3", "space_group": "Cmcm", "share_of_atoms": 0.727, "formation_energy_eV_per_atom": -0.392, "structure_is_from": "our own calculations"}, {"formula": "KZnAs", "space_group": "P6_3/mmc", "share_of_atoms": 0.273, "formation_energy_eV_per_atom": -0.606, "structure_is_from": "the Materials Project"}], "energy_above_that_mixture_meV_per_atom": 2}, "measured": ["Measured at 173 K: a = 11.576 Å, b = 7.048 Å and c = 11.635 Å (Stoyko et al., Inorganic Chemistry, 2012; COD 4330271). The relaxed volume is 0.5% smaller. In the measured cell, the relaxed fractional coordinates put every atom within 0.03 Å of its measured place.", "Measured: volume 21.57 Å³/atom (173 K, diffraction)."], "notes_on_the_results": {"notes": ["With a gap as narrow as this crystal's, r²SCAN can put the wrong valley lowest, as it does in Ge.", "Through their 4 As, Zn1 and Zn3 each share edges with 4 Zn, and corners with 8 Zn (Zn–As–Zn 114 to 144°). Through its 4 As, Zn2 shares edges with 5 Zn, and corners with 6 Zn (Zn–As–Zn 128 to 144°). That count leaves out K.", "The relaxed crystal is itself among the listed phases, one from the Materials Project, and the Materials Project or the COD lists a sample in its space group.", "No moments survive from a start with parallel spins.", "The band gap is indirect, from a point near k = (0, 0, 0.25) to a point near k = (1, 0.28, 0). The least direct gap lies at a point near k = (1, 0.25, 0). Here k is in the reciprocal axes of the conventional cell.", "At its size, the gap in r²SCAN is typically 20 to 40% too narrow, by our tests, and can be under half the real one."]}, "run_times": {"relaxation_and_ground_state": ["r²SCAN single point, 3 runs (22 atoms): from 18 s (96 k-points) to 26 s (24 k-points, spin-polarised) on 4 vCPUs, summing to 69 s.", "r²SCAN relaxation (22 atoms, 48 k-points, 4 steps): 21 s on 4 vCPUs (AMD EPYC 9R45).", "r²SCAN single point with band energies (22 atoms, 48 k-points, bands at 56 k-points): 21 s on 16 vCPUs (AMD EPYC).", "r²SCAN single point with band energies (22 atoms, 48 k-points, bands at 20 k-points): 53 s on 4 vCPUs (Intel Xeon Platinum 8488C).", "Together these used 15 vCPU-minutes."]}}